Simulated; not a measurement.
{"property": "migration barrier of a dopant or an impurity", "host": "GaP", "host_structure": "zinc-blende", "guest": "Mo", "defect": "interstitial Mo", "charge": 0, "unpaired_electrons": 0, "choice_of_charge": "A rough first look in r²SCAN tried the charges +4, +3, +2, +1 and 0, and set aside +4, for which it had no lowest form that held its carriers. This one was taken as the lowest of the rest over part of the gap. It needn't be the stable one at a given Fermi level.", "definition": "The highest point of the lowest path that was found on which the guest can travel without end in at least one direction, counted from the defect's lowest form (a form is a relaxed local minimum), at a fixed charge and spin. As for diffusion in equilibrium, the path needn't pass through that form, though a guest that starts there has to get out of it first. The guest may take a host atom's site while that atom stays beside it (within 3.3 Å for the lowest form, unless the path has a lower one, and about 4.7 Å on the way, or 0.3 Å more in the larger cell). It leaves out the energy to form the defect, and any trapping at others.", "method": "Plane-wave PAW DFT in our DFT code, on the host's r²SCAN lattice, with the supercell fixed and all atoms free. Forms were relaxed from many starts and joined by climbing-image elastic bands, in r²SCAN at 420 eV, in 64 sites with 2×2×2 k-points. The search then went on from its low forms and hops in 216 sites with one mean-value k-point. In all it took 226 relaxations and 144 bands in r²SCAN. r²SCAN's barrier is from single points on the deciding structures, at 520 eV with 2×2×2 k-points. HSE06's adds to each of those the change from r²SCAN to HSE06 in the 64-site cell, where both relaxed the forms and the bands. HSE06 had no search of its own. The barrier has no spin polarisation. Single points at 420 eV, with the searches' k-points, then tested the lowest form and the highest saddle against r²SCAN's triplet and, if that lay under 2.5 eV above, against a start with opposite spins. Warnings about magnetism can come from those. There is no zero-point, thermal, spin–orbit or added dispersion term.", "known_errors": "Against measured barriers of interstitials, r²SCAN missed 13 in covalent semiconductors, mostly silicon, by 0.11 eV on average (at worst 0.75 too low); 5 of H, Li and He in TiO₂, SnO₂ and In₂O₃ by 0.42 eV on average (at worst 1.15 too low); and 10 loosely measured ones, most in nitrides, by 0.43 eV on average (at worst 1.15 too low). HSE06 did about as well. None was of a halogen or in HfO₂, ZrO₂ or Al₂O₃, and a measured barrier can include trapping or be along a harder direction. The search can miss a lower form or path. A second one, with other random starts and twice the effort, moved 3 of 97 barriers by over 0.1 eV. VASP, on the same structures, came within 0.02 eV of 18 r²SCAN barriers of closed-shell defects in hosts with a gap, on average, and 0.11 at worst.", "doubts": ["Some of these results are doubtful; see the notes after them."], "migration_barrier_eV": {"r2SCAN": 2.35, "HSE06": 2.45}, "r2SCAN_barrier_is_for_travel": "in all three dimensions", "directions": {"about": "These are r²SCAN's as relaxed, and those by extent count from form A. Directions and planes are in the conventional cell, and stand for their equivalents, which together may span more dimensions than one path does. All but the lowest had a lighter search, and so are upper bounds.", "r2SCAN_barriers_by_extent_of_travel_eV": {"in all three dimensions": 2.34}}, "path": {"about": "Structures and energies here are r²SCAN's as relaxed, before the final single points, and energies count from form A. A letter stands for all of a form's copies by symmetry, and a hop may be taken either way. Up to five of the lowest forms are listed, with those on the path. Other atoms than those named may lie well off their sites.", "forms": {"A": {"r2SCAN_energy_eV": 0.0, "is": "Mo between the sites. Nearest to the guest are 4 Ga at 2.52 Å and 6 P at 2.73 Å."}, "B": {"r2SCAN_energy_eV": 0.96, "is": "Mo on a site of Ga, with a displaced Ga atom 2.4 Å from it. Nearest to the guest are 4 P at 2.37 to 2.40 Å and 1 Ga at 2.43 Å."}, "C": {"r2SCAN_energy_eV": 1.58, "is": "Mo between the sites. Nearest to the guest are 1 P at 2.27 Å, 1 Ga at 2.44 Å, 3 P at 2.48 to 2.62 Å and 2 Ga at 2.79 to 2.80 Å."}, "D": {"r2SCAN_energy_eV": 1.61, "is": "Mo between the sites. Nearest to the guest are 3 P at 2.36 to 2.42 Å, 3 Ga at 2.52 to 2.53 Å and 1 P at 2.81 Å."}, "E": {"r2SCAN_energy_eV": 1.68, "is": "Mo between the sites. Nearest to the guest are 4 P at 2.38 to 2.44 Å and 6 Ga at 2.79 to 2.82 Å."}}, "hops": [{"hop": 1, "between": ["A", "D"], "largest_moves": "Mo by 1.9 Å", "r2SCAN_energies_along_it_eV": [0.0, 0.62, 1.61, 2.34, 2.18, 1.62, 1.63, 1.62], "is_the_highest": true, "its_moments_or_occupations_change_on_the_way": true}, {"hop": 2, "between": ["C", "D"], "largest_moves": "Mo by 0.4 Å and P by 0.3 Å", "r2SCAN_energies_along_it_eV": [1.59, 1.66, 1.66, 1.65, 1.64]}], "a_sequence_of_hops_that_repeats": [1, 2, 2, 1], "at_the_highest_saddle": "Nearest to the guest are 2 P at 2.31 to 2.33 Å, 1 Ga at 2.31 Å, 1 P at 2.62 Å and 2 Ga at 2.72 to 2.73 Å."}, "other_spins_with_energies_over_this_lowest_form": [{"unpaired_electrons": 4, "lowest_form_eV": {"r2SCAN": 1.05, "HSE06": 1.09}, "top_of_its_path_eV": {"r2SCAN": 1.72, "HSE06": 1.74}}, {"unpaired_electrons": 2, "lowest_form_eV": {"r2SCAN_in_the_smaller_cell": 0.94}, "top_of_its_path_eV": {"r2SCAN_in_the_smaller_cell": 2.1}}], "r2SCAN_as_relaxed_by_sites_in_the_supercell_eV": {"64": 2.38, "216": 2.34, "64, for the larger cell's form and saddle": 2.38}, "structures": {"about": "The cells are the host's r²SCAN ones. The atoms are those within 4.5 Å of the guest, in Å from it, as r²SCAN relaxed them. The saddle needn't lie beside the lowest form.", "space_group": "F-43m (216)", "conventional_cell_ang": [[5.451, 0.0, 0.0], [0.0, 5.451, 0.0], [0.0, 0.0, 5.451]], "supercell_ang": [[0.0, -16.353, 0.0], [-16.353, 0.0, 0.0], [0.0, 0.0, -16.353]], "lowest_form": ["Mo 0.00 0.00 0.00", "Ga 1.45 -1.46 1.45", "Ga -1.46 -1.46 -1.46", "Ga -1.46 1.46 1.46", "Ga 1.46 1.46 -1.46", "P 0.00 0.00 2.73", "P 2.73 0.00 0.00", "P 0.00 -2.73 0.00", "P -2.73 0.00 0.00", "P 0.00 0.00 -2.73", "P 0.00 2.73 0.00"], "highest_saddle": ["Mo 0.00 0.00 0.00", "P -1.05 0.12 -2.05", "Ga 0.92 1.93 -0.89", "P 2.07 0.12 1.05", "P -0.82 -2.34 0.84", "Ga -2.45 -1.06 -0.50", "Ga 0.53 -1.06 2.46", "P -0.80 2.78 0.82", "Ga -2.21 1.54 2.23", "Ga 0.49 -1.14 -3.28", "Ga 3.31 -1.14 -0.46", "P 1.86 -2.43 -1.84", "P -3.72 0.27 0.92", "P -0.89 0.27 3.73", "Ga 0.50 -3.81 -0.48", "Ga -2.29 1.65 -3.28", "Ga 3.30 1.65 2.30", "P 2.13 3.31 -2.10"]}, "notes_on_the_results": {"doubts": ["If the spin changes on the way, to 4 unpaired electrons, the barrier in r²SCAN could be as low as 1.72 eV. The crossing between the spins wasn't calculated.", "If the spin changes on the way, to 4 unpaired electrons, the barrier in HSE06 could be as low as 1.74 eV. The crossing between the spins wasn't calculated.", "If the spin changes on the way, to 2 unpaired electrons, the barrier in r²SCAN in the smaller cell could be as low as 2.10 eV. The crossing between the spins wasn't calculated."]}, "warnings_in_any_run_including_those_set_aside": {"cutoff_below_recommended": "The cutoff of 420 eV is below the recommended 500 eV.", "changed_orbitals": "An atom's p, d or f electrons moved to other orbitals or atoms between two SCF runs.", "neb_electronic_states": "The barrier may be based on energies from two different electronic states.", "neb_end_point": "The last end point is at least 0.018 eV higher than another geometry on the same side of the energy maximum, so the barrier from this end point is underestimated.", "band_order_not_read": "Two electronic states cross at the path's highest point.", "lost_moment": "An atom or the cell lost its initial magnetic moment."}, "run_times": ["a first look at one charge, with several r²SCAN relaxations side by side, in our DFT code (65 atoms): 1,402 s on 16 vCPUs (AMD EPYC).", "a stretch of the search, which is many r²SCAN relaxations and elastic bands, in our DFT code, 21 runs (65 to 217 atoms): 585 to 7,666 s each on 16 vCPUs (AMD EPYC).", "r²SCAN single point, in our DFT code, 12 runs (65 atoms): 21 to 114 s each on 16 vCPUs (AMD EPYC).", "r²SCAN single point, at the higher cutoff and on the finer mesh, in our DFT code, 5 runs (217 atoms): 353 to 637 s each on 16 vCPUs (AMD EPYC).", "relaxations in r²SCAN and then in HSE06, in our DFT code, 3 runs (65 atoms): 206 to 687 s each on 16 vCPUs (AMD EPYC).", "elastic bands in r²SCAN and then in HSE06, with their ends' relaxations, in our DFT code, 2 runs (65 atoms): 1,339 to 1,791 s each on 16 vCPUs (AMD EPYC).", "elastic bands in r²SCAN and then in HSE06, with their ends' relaxations, in our DFT code (65 atoms): 1,266 s on 32 vCPUs (AMD EPYC).", "HSE06 single point, in our DFT code, 2 runs (65 atoms): 205 to 325 s each on 16 vCPUs (AMD EPYC).", "r²SCAN single points that test a closed shell against spin-polarised states, in our DFT code (217 atoms): 1,126 s on 16 vCPUs (AMD EPYC).", "r²SCAN and HSE06 single points that test a closed shell against spin-polarised states, in our DFT code, 2 runs (65 atoms): 1,183 to 1,312 s each on 16 vCPUs (AMD EPYC).", "a stretch of the search, which is many r²SCAN relaxations and elastic bands, in our DFT code (217 atoms): 3,104 s on 32 vCPUs (AMD EPYC).", "r²SCAN single point, at the higher cutoff and on the finer mesh, in our DFT code (217 atoms): 414 s on 32 vCPUs (AMD EPYC)."]}